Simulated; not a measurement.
{"formula": "FeSe2", "space_group": "Pnnm", "property": "the elastic constants, and the bulk, shear and Young's moduli", "method": {"name": "small strains, starting from the crystal as relaxed in PBE+D3", "program": "our DFT code", "run_in": "PBE+D3", "as_run": ["Our DFT code strained the relaxed crystal, in PBE+D3."], "in_general": "The cell is strained slightly along each independent direction, its atoms are relaxed, and the elastic constants are read from the stresses, in the ground state's own method and magnetic order. The moduli are Hill's means for a dense polycrystal at 0 K. They say how a perfect crystal gives at first, and nothing of when it yields or breaks. Our DFT code, VASP or ABINIT gives the forces and stresses, and our own scripts fit the constants to them. Outside our DFT code they also relax the atoms, and they correct VASP's stress for its cutoff."}, "notes": ["Our DFT code strained the relaxed crystal, in PBE+D3."], "values": {"bulk_modulus_in_GPa": 131, "shear_modulus_in_GPa": 100, "Young's_modulus_in_GPa": 240}, "structure": {"cell": {"a": 4.745, "b": 5.718, "c": 3.559}, "sites": [["Fe", "2a", 0, 0, 0], ["Se", "4g", 0.2174, 0.3672, 0]], "relaxed_in": "PBE+D3", "starting_structure": "a measured one from the Crystallography Open Database"}, "notes_on_the_results": {"notes": ["Elastic constants in GPa (atoms relaxed under strains of about 1%, x along a and y in the plane of a and b): C₁₁ = 235, C₁₂ = 49.4, C₁₃ = 94.4, C₂₂ = 318, C₂₃ = 45.2, C₃₃ = 252, C₄₄ = 74.6, C₅₅ = 113, C₆₆ = 125.", "A polycrystal, by Hill's mean: bulk modulus 131 GPa, shear modulus 100 GPa, Young's modulus 240 GPa, Poisson's ratio 0.20."]}, "run_times": {"this_calculation": ["Our DFT code, PBE+D3 relaxation in a fixed cell for the elastic constants, 6 runs (6 atoms, 3,192 k-points, 3 steps): 34 s to 1.8 min each on 16 vCPUs, summing to 5.7 min."]}}